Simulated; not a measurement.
{"formula": "Mg3PdGa12", "space_group": "P4/mmm", "property": "Bader charges", "method": {"name": "r²SCAN, with Bader's analysis of the density", "program": "our DFT code", "known_error": "In our tests on over 100 crystals, our DFT code's and VASP's mean charges of an element differed by 0.01 e in the median, and by about 0.3 e at most, in perchlorates, where our DFT code's match a calculation with all the electrons."}, "notes": ["Sites are numbered by element in the order of the structure's list, and are given only where an element's atoms differ by 0.05 e or more.", "A Bader charge is not an oxidation state: in a salt it's usually smaller, and in an alloy it also counts how the atoms share the space.", "Our own script averages the atoms' charges, and gives any maximum of the density on a bond between two like atoms of a non-metal or metalloid to those atoms.", "Electrons between the atoms, as in an electride, count as an atom's unless the density has a maximum there."], "structure": {"cell": {"a": 4.109, "c": 16.421}, "sites": [["Mg", "1a", 0, 0, 0], ["Mg", "2g", 0, 0, 0.2556], ["Pd", "1b", 0, 0, 0.5], ["Ga", "1c", 0.5, 0.5, 0], ["Ga", "1d", 0.5, 0.5, 0.5], ["Ga", "2h", 0.5, 0.5, 0.2565], ["Ga", "4i", 0, 0.5, 0.1275], ["Ga", "4i", 0, 0.5, 0.3857]], "relaxed_in": "r²SCAN", "starting_structure": "a calculated one from the Alexandria database"}, "values": {"mean_charges_e": {"Mg": 1.58, "Pd": -0.55, "Ga": -0.35}, "charges_of_unlike_sites_e": {"Ga1": -0.56, "Ga2": 0.06, "Ga3": -0.52, "Ga4": -0.52, "Ga5": -0.15}, "mean_basin_volumes_Å3": {"Mg": 6.3, "Pd": 18.4, "Ga": 20.0}}, "ground_state": {"method": "r²SCAN", "program": "our DFT code", "energy_above_hull_meV_per_atom": 113, "magnetic_order": "none"}, "run_times": {"this_property": ["Our DFT code, r²SCAN single point with Bader charges (16 atoms, 768 k-points): 28 s on 16 vCPUs (Intel Xeon)."]}}